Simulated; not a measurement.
{"formula": "MgTe", "space_group": "P6_3mc", "property": "Seebeck coefficient against doping and temperature", "of": {"carriers": "electrons"}, "method": {"name": "Boltzmann equation at a constant relaxation time, on HSE06's bands with spin–orbit coupling, as our own script fitted them to its levels and r²SCAN's", "program": "The DFT code and BoltzTraP2 26.3.1", "known_error": "In our only tests with gaps over 1 eV in r²SCAN, on three oxides and TiCoSb, whose gaps reach 2.2 eV, it fell short of all 14 measured coefficients, typically by a third."}, "notes": ["BoltzTraP2 interpolated the bands from 69 k-points that symmetry leaves distinct, and misses further points near the edges by about 2 meV.", "Each mass is that of one parabolic band with as many electrons and the same conductivity or Seebeck coefficient.", "The values without an axis are for grains of all orientations side by side.", "While one sign of carrier conducts, the coefficient depends on how the relaxation time changes with energy, and not on its length. The second set of values has scattering in proportion to the density of states, which in doped crystals missed measurements by more, nearly always falling short, and sometimes had the wrong sign.", "Doping only moves the Fermi level in the static crystal's bands, which is crude at 10²¹ per cm³. Phonon drag and polarons are left out, and whether the crystal can be so doped or so heated isn't calculated.", "The remaining notes are on the crystal's structure and ground state.", "The gap in r²SCAN+rVV10 is typically 20 to 30% too narrow, by our tests.", "With spin–orbit coupling a gap in r²SCAN+rVV10 is usually too narrow, so it needn't be nearer the real one than the gap without."], "caution": "Some of these results are doubtful; see the notes after them.", "structure": {"cell": {"a": 4.559, "c": 7.426}, "sites": [["Mg", "2b", "1/3", "2/3", 0], ["Te", "2b", "1/3", "2/3", 0.3762]], "relaxed_in": "r²SCAN+rVV10", "starting_structure": "a measured one from the Crystallography Open Database"}, "values": {"net_doping_per_cm3": [1e+18, 1e+19, 1e+20, 1e+21], "seebeck_coefficient_microvolt_per_K": {"300 K": [-278, -110, -35, null], "600 K": [-370, -185, -94, null], "900 K": [-449, -263, -161, null]}, "seebeck_coefficient_with_scattering_by_density_of_states_microvolt_per_K": {"300 K": [-230, -75, 3, null], "600 K": [-316, -135, -3, null], "900 K": [-370, -181, -29, null]}, "seebeck_coefficient_by_axis_microvolt_per_K": {"a": {"300 K": [-278, -110, -34, null], "600 K": [-370, -185, -98, null], "900 K": [-453, -268, -173, null]}, "c": {"300 K": [-278, -109, -37, null], "600 K": [-370, -185, -87, null], "900 K": [-443, -255, -138, null]}}, "conductivity_over_relaxation_time_1e18_per_ohm_m_s": {"300 K": [0.15, 1.4, 12, null], "600 K": [0.14, 1.4, 11, null], "900 K": [0.13, 1.2, 9.8, null]}, "conductivity_over_relaxation_time_by_axis_1e18_per_ohm_m_s": {"a": {"300 K": [0.14, 1.4, 11, null], "600 K": [0.13, 1.3, 10, null], "900 K": [0.12, 1.2, 9.7, null]}, "c": {"300 K": [0.16, 1.6, 13, null], "600 K": [0.15, 1.5, 12, null], "900 K": [0.14, 1.3, 10, null]}}, "fermi_level_above_the_conduction_band_bottom_eV": {"300 K": [-0.01, 0.08, 0.37, null], "600 K": [-0.09, 0.06, 0.33, null], "900 K": [-0.19, 0.0, 0.27, null]}, "conductivity_mass_in_electron_masses": {"300 K": [0.19, 0.2, 0.24, null], "600 K": [0.2, 0.21, 0.26, null], "900 K": [0.22, 0.23, 0.29, null]}, "seebeck_mass_in_electron_masses": {"300 K": [0.18, 0.19, 0.25, null], "600 K": [0.19, 0.2, 0.36, null], "900 K": [0.24, 0.25, 0.49, null]}, "highest_power_factor_over_relaxation_time_1e10_W_per_m_K2_s": {"300 K": 12, "600 K": 41, "900 K": 85}, "doping_at_that_power_factor_per_cm3": {"300 K": 3e+20, "600 K": 4e+20, "900 K": 6e+20}, "seebeck_coefficient_at_that_power_factor_microvolt_per_K": {"300 K": -64, "600 K": -111, "900 K": -143}, "with_a_coefficient_of_at_least_100_microvolt_per_K": {"highest_power_factor_over_relaxation_time_1e10_W_per_m_K2_s": {"300 K": 1.7}, "doping_at_that_power_factor_per_cm3": {"300 K": 7e+18}, "seebeck_coefficient_at_that_power_factor_microvolt_per_K": {"300 K": -131}}, "gap_of_these_bands_eV": 3.09}, "ground_state": {"method": "r²SCAN+rVV10", "program": "dft", "energy_above_hull_meV_per_atom": 0, "magnetic_order": "none"}, "notes_on_the_results": {"notes": ["The bands are r²SCAN's, corrected by a fit to HSE06's own levels at 56 k-points. Near the edges the fit misses a point that is left out of it by about 2 meV, on average.", "The bands have a gap of 3.09 eV, against a gap of 2.96 eV in r²SCAN with spin–orbit coupling.", "Within 0.3 eV of their bottom, the conduction bands have minima at Γ (one valley).", "A null Seebeck coefficient at one doping is where the Fermi level would lie over 0.5 eV beyond the gap, which wasn't calculated.", "The highest power factor is sought among the dopings of 10¹⁷ to 10²¹ per cm³ that give the coefficient the carriers' own sign, and leave the Fermi level within 0.5 eV of the gap. At 300, 600 and 900 K it is still rising at one of those limits. At 300 K its coefficient is under 100 μV/K in size, so the carriers' own conduction of heat would leave a poor thermoelectric."]}, "run_times": {"this_property": ["r²SCAN single point, 2 runs (4 atoms): 2 s (75 k-points) and 3 s (320 k-points) on 4 vCPUs (AMD EPYC).", "r²SCAN single point with band energies, 2 runs (4 atoms, 75 k-points): 2 s (bands at 3 k-points) and 5 s (bands at 60 k-points) on 4 vCPUs (AMD EPYC).", "r²SCAN+SOC single point with band energies, 3 runs (4 atoms, 75 k-points): from 10 s (bands at 8 k-points) to 17 s (bands at 30 k-points) on 4 vCPUs (AMD EPYC), summing to 38 s.", "r²SCAN+SOC single point with band energies (4 atoms, 75 k-points, bands at 70 k-points): 14 s on 16 vCPUs (AMD EPYC).", "Gaussian-process model of a hybrid's correction to the bands, 3 runs: 1 to 2 s each on 4 vCPUs (AMD EPYC), summing to 4 s.", "HSE06+SOC single point with band energies, 2 runs (4 atoms, 48 k-points, light settings): 2.9 min (bands at 28 k-points) and 3.2 min (bands at 20 k-points) on 16 vCPUs.", "BoltzTraP2, band interpolation and Boltzmann transport (4 atoms, 14 bands, 69 irreducible k-points): 6 s on 4 vCPUs (AMD EPYC).", "BoltzTraP2, band interpolation and search for valleys (4 atoms, 14 bands, 69 irreducible k-points): 3 s on 4 vCPUs (AMD EPYC).", "Together these used 1.8 vCPU-hours."]}}